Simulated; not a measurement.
{"formula": "V2MoCr3", "space_group": "Cmmm", "property": "orbital make-up of the electronic states", "method": {"name": "r²SCAN, with Löwdin's projections of the states", "program": "our DFT code", "known_error": "In our tests on 61 crystals, our DFT code and VASP agreed within 0.05 eV on a centre and 1 point on a share nine times in ten, but another choice of orbitals often changes a share by 10 to 60% of itself, and typically moves a centre by 0.1 eV, or by 0.3 for an early metal's d and 0.7 for a metal's p."}, "notes": ["Our DFT code projects the states on free atoms' orbitals, made orthogonal by Löwdin's method, and our own script averages over energy, so counts and shares are approximate.", "A shell's centre is the mean energy of the middle 80% of its filled states, over all its element's atoms, and its marks are the means around their 10% and 90% points. Its count includes its share of the bonds, so a formally empty shell has one too.", "Energies are from the Fermi level, and states are counted down to −17 eV. A shell may have gaps between its marks, so its centre is a mean and needn't be a level. Weight in a distant band can pull a mark far out, and the centre too.", "Densities of states are of both spins, and are converged to about 5%, except beside narrow peaks and in dips. Those at the Fermi level are averaged over about 0.1 eV, so beside a steep edge they take in its tail.", "The rest of the states lies in shells that aren't named, such as most elements' outer s, or in no orbital, as between the atoms. Most metals' empty p shells aren't projected on, so their neighbours' counts and shares take in part of that weight.", "The remaining notes are on the crystal's structure and ground state.", "r²SCAN puts the magnetic metals Cr, Fe and Co too low in energy beside many of their compounds, so one that has been made can seem unstable, most of all where that element is among its competing phases.", "r²SCAN can give a metal moments that are too large, or that the real one lacks, and can choose the wrong order."], "values": {"filled_shells": {"V 3d": {"electrons_per_atom": 3.9, "centre_eV": -1.56, "lower_mark_eV": -3.3, "upper_mark_eV": -0.3}, "Mo 4d": {"electrons_per_atom": 5.3, "centre_eV": -2.59, "lower_mark_eV": -4.0, "upper_mark_eV": -0.9}, "Cr 3d": {"electrons_per_atom": 5.2, "centre_eV": -1.71, "lower_mark_eV": -3.4, "upper_mark_eV": -0.5}}, "states_at_the_fermi_level_per_eV_per_atom": 0.71, "mean_states_per_eV_per_atom_in_ranges_from_the_fermi_level": {"−1.5 to 0 eV": 1.52, "−0.3 to 0 eV": 0.99, "0 to 0.3 eV": 0.5, "0 to 1.5 eV": 0.47}, "shares_at_the_fermi_level_percent": {"V 3d": 39, "Cr 3d": 36, "Mo 4d": 8, "the rest": 16}, "states_at_the_fermi_level_per_eV_per_atom_of_its_element": {"V 3d": 0.83, "Mo 4d": 0.35, "Cr 3d": 0.52}}, "structure": {"cell": {"a": 4.205, "b": 12.537, "c": 2.974}, "sites": [["V", "4i", 0, 0.3308, 0], ["Mo", "2a", 0, 0, 0], ["Cr", "2c", 0.5, 0, 0.5], ["Cr", "4j", 0, 0.1675, 0.5]], "relaxed_in": "r²SCAN", "starting_structure": "a calculated one from the Alexandria database"}, "ground_state": {"method": "r²SCAN", "program": "our DFT code", "energy_above_hull_meV_per_atom": 99, "magnetic_order": "ferrimagnetic"}, "notes_on_the_results": {"notes": ["Within 1.5 eV of the Fermi level the density of states, per eV and atom and averaged over about 0.1 eV, is highest (1.92) at −0.85 eV. It stays above half of that from −2.93 to −0.12 eV, which reaches beyond those 1.5 eV. Within 1.5 eV of the Fermi level it is lowest (0.33) at +1.00 eV."]}, "run_times": {"this_property": ["Our DFT code, r²SCAN single point with density of states (6 atoms, 972 k-points, 6,358-point k-mesh for the density of states, spin-polarised): 49 s on 16 vCPUs (AMD EPYC)."]}}